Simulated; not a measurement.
{"formula": "YAg2F5", "space_group": "Pnma", "property": "refractive index and optical absorption", "method": {"name": "r²SCAN by independent particles, moved to HSE06's gap, without excitons, local fields, phonons or spin–orbit coupling", "program": "dft", "known_error": "In our tests on 54 crystals with direct gaps over 1.2 eV, it missed the refractive index measured below the gap by 3% on average, while Abbe numbers were about a quarter too high, and absorption near the edge was often only half the measured."}, "notes": ["The onsets share the error of HSE06's gap. In our tests on 80 compounds of Cu or Ag, HSE06 missed the measured gap by 0.35 eV on average, and was usually too narrow.", "The remaining notes are on the crystal's structure and ground state.", "r²SCAN puts Cu's and Ag's filled d levels too high, so such a compound's gap is typically 1 to 2 eV too narrow, and can close."], "caution": "Some of these results are doubtful; see the notes after them.", "structure": {"cell": {"a": 10.025, "b": 7.125, "c": 6.195}, "sites": [["Ag", "8d", 0.1693, 0.0053, 0.0419], ["Y", "4c", 0.0064, 0.25, 0.5733], ["F", "4c", 0.0093, 0.25, 0.9289], ["F", "4c", 0.1779, 0.25, 0.3572], ["F", "4c", 0.2923, 0.25, 0.8221], ["F", "8d", 0.082, 0.5377, 0.6546]], "relaxed_in": "r²SCAN", "starting_structure": "a calculated one from the Alexandria database"}, "values": {"refractive_index_at_long_wavelengths": 1.66, "electronic_permittivity": 2.75, "refractive_index_at_589_nm": 1.68, "refractive_index_at_589_nm_by_polarisation": {"along a": 1.67, "along b": 1.68, "along c": 1.68}, "birefringence_at_long_wavelengths": 0.006, "birefringence_at_589_nm": 0.007, "abbe_number": 54, "onset_of_direct_absorption_at_1_per_μm_eV": 4.73, "onset_above_band_gap_eV": 0.96, "onset_of_direct_absorption_at_10_per_μm_eV": 6.6, "direct_absorption_at_589_nm_per_μm": 0, "efficiency_of_an_ideal_solar_cell_0.5_μm_thick_by_direct_absorption_percent": 0.0}, "ground_state": {"method": "r²SCAN", "program": "dft", "energy_above_hull_meV_per_atom": 37, "magnetic_order": "none"}, "notes_on_the_results": {"notes": ["Every transition is moved up by 1.47 eV, which makes the least direct gap 3.77 eV, as in HSE06. That is also its band gap.", "The transition across r²SCAN's least direct gap, at Γ, is forbidden or nearly so: its Kane energy 2|p|²/m is under 0.01 eV. The first transition at that point whose mean Kane energy is 1 eV or more lies 2.79 eV higher.", "Direct absorption that is under 1 per μm, but can still matter in a thick piece, begins at the least direct gap of 3.77 eV.", "Some polarisation reaches 1 per μm at 4.68 eV, and at 4.81 eV all of them do, a spread of 0.13 eV. By axis, it is first reached at 4.73 eV along a, 4.68 eV along b and 4.81 eV along c.", "Spin–orbit coupling, which is left out, narrows the least direct gap by 0.12 eV, and may move the onsets by as much."]}, "run_times": {"this_property": ["HSE06 single point with band energies (32 atoms, 24 k-points, bands at 5 k-points): 43 s on 16 vCPUs (AMD EPYC).", "r²SCAN single point with independent-particle optics (32 atoms, 36 k-points, 18-point k-mesh for the optics, 283 bands, k·p interpolation between the k-points): 2.5 min on 4 vCPUs (AMD EPYC).", "r²SCAN single point with independent-particle optics (32 atoms, 36 k-points, 1 k-point for the optics, 66 empty bands): 47 s on 4 vCPUs (AMD EPYC).", "Together these used 25 vCPU-minutes."]}}